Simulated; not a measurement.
{"formula": "Sm5Ge3C", "space_group": "P6_3/mcm", "property": "Bader charges", "method": {"name": "r²SCAN, with Bader's analysis of the density", "program": "our DFT code", "known_error": "In our tests on ten compounds of lanthanides with 4f in the core, our DFT code's charge on the lanthanide was 0.03 to 0.08 e higher than VASP's, and no other element's differed by more."}, "notes": ["Sites are numbered by element in the order of the structure's list, and are given only where an element's atoms differ by 0.05 e or more.", "A Bader charge is not an oxidation state: in a salt it's usually smaller, and in an alloy it also counts how the atoms share the space.", "Our own script averages the atoms' charges, and gives any maximum of the density on a bond between two like atoms of a non-metal or metalloid to those atoms.", "Electrons between the atoms, as in an electride, count as an atom's unless the density has a maximum there.", "The remaining notes are on the crystal's structure and ground state.", "Sm is calculated as trivalent, with its 4f electrons held in the core, so their moment and levels are left out. Its PAW file is pslibrary's, regenerated with an added f projector that was set by agreement with VASP."], "values": {"mean_charges_e": {"Sm": 1.48, "Ge": -1.82, "C": -1.96}, "charges_of_unlike_sites_e": {"Sm1": 1.39, "Sm2": 1.54}, "mean_basin_volumes_Å3": {"Sm": 20.1, "Ge": 33.4, "C": 17.7}}, "structure": {"cell": {"a": 8.674, "c": 6.694}, "sites": [["Sm", "4d", "1/3", "2/3", 0], ["Sm", "6g", 0.2213, 0, 0.25], ["Ge", "6g", 0.5887, 0, 0.25], ["C", "2b", 0, 0, 0]], "relaxed_in": "r²SCAN", "starting_structure": "a calculated one from the Materials Project"}, "ground_state": {"method": "r²SCAN", "program": "our DFT code", "energy_above_hull_meV_per_atom": 63, "magnetic_order_without_4f_moments": "none"}, "run_times": {"this_property": ["Our DFT code, r²SCAN single point with Bader charges (18 atoms, 288 k-points): 21 s on 16 vCPUs (AMD EPYC)."]}}